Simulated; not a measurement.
{"formula": "La3NpO6Cl3", "space_group": "P6_3/m", "property": "effective masses", "method": {"name": "r²SCAN without spin–orbit coupling or phonons, as the bare bands' conductivity masses, averaged over each edge's carriers at 300 K", "program": "The DFT code and BoltzTraP2 26.3.1"}, "notes": ["A carrier's mass is the harmonic mean over directions.", "The distance to the next band is the least at one k-point, among the states within 0.1 eV of the edge.", "The moments are held in their order, which a real crystal may have lost at 300 K. Another order, even of nearly the same energy, can halve or double a heavy mass.", "In reality an actinide's 5f bands are much changed by spin–orbit coupling and by correlation, which are left out, so the figures for any edge that is made of them are only a rough guide.", "The remaining notes are on the crystal's structure and ground state.", "A partly filled 5f shell has several states in r²SCAN, and a calculation can end in one that is up to 0.1 eV per atom above the lowest, with another gap and another ranking of the magnetic orders.", "The ground state's moments on neptunium are the spins alone, without the orbital moments that spin–orbit coupling brings. The real moments on neptunium, and their order, may be quite different, or they may vanish.", "r²SCAN puts the filled 5f levels of neptunium too high and the empty ones too low, so the real gap may be much wider than r²SCAN's, as it was by 1.5 to 2 eV in our tests of three dioxides.", "r²SCAN can choose the wrong magnetic order, or give one to a crystal that really has none."], "caution": "Some of these results are doubtful; see the notes after them.", "values": {"electron_mass_mₑ": 4.2, "electron_masses_by_direction_mₑ": {"in the ab plane": 20, "along c": 1.6}, "electron_density_of_states_mass_mₑ": 4.4, "effective_density_of_conduction_states_at_300_K_per_cm3": 2.3e+20, "conduction_bottom_at": "A", "distance_to_the_next_conduction_band_of_its_spin_eV": 0.21, "hole_mass_mₑ": 9.1, "hole_masses_by_direction_mₑ": {"in the ab plane": 14, "along c": 5.3}, "hole_density_of_states_mass_mₑ": 8.2, "effective_density_of_valence_states_at_300_K_per_cm3": 5.9e+20, "valence_top_at": "H", "distance_to_the_next_valence_band_of_its_spin_eV": 0.8}, "structure": {"cell": {"a": 9.546, "c": 5.602}, "sites": [["La", "6h", 0.4036, 0.0899, 0.25], ["Np", "2c", "1/3", "2/3", 0.25], ["O", "12i", 0.1547, 0.5196, 0.0089], ["Cl", "6h", 0.0542, 0.809, 0.25]], "relaxed_in": "r²SCAN", "starting_structure": "a guess, made by putting other elements into another crystal's structure, and relaxing or resizing it with learned potentials"}, "ground_state": {"method": "r²SCAN", "program": "dft", "energy_above_hull_meV_per_atom": 0, "magnetic_order": "antiferromagnetic", "kind_of_order_is_decided_in_this_method": false}, "notes_on_the_results": {"notes": ["The gap of these bands, 1.37 eV, is well under HSE06's, 3.14, so their edges may be other states than the real ones, or have other shapes.", "The remaining notes are on the crystal's structure and ground state.", "The magnetic order is undecided, since the lowest states are too close to rank with confidence."], "on_the_method": {"known_error": "We have no test on magnets or on bands as narrow as its electrons' and holes', whose masses depend strongly on the functional, and whose real carriers often hop as small polarons."}}, "run_times": {"this_property": ["r²SCAN single point with band energies, 4 runs (26 atoms, 112 k-points, spin-polarised): from 2.7 min (bands at 25 k-points) to 12 min (bands at 320 k-points) on 16 vCPUs, summing to 28 min.", "BoltzTraP2, band interpolation and Boltzmann transport (26 atoms, 14 bands, 87 irreducible k-points): 6 s on 4 vCPUs (Intel Xeon).", "Together these used 7.4 vCPU-hours."]}}